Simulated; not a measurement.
{"formula": "Ti5Rh4Au", "space_group": "Pmmm", "property": "magnetic moments under pressure", "method": {"name": "r²SCAN, from cells of slightly less and more volume with the shape and atoms relaxed, at 0 K", "program": "dft", "known_error": "In our tests of r²SCAN on three strongly magnetic metals, the net moment's fall with pressure was within 12% of the measured one in two of them, but three times too small in YFe₂, and in 29 crystals whose d ln m/d ln V was 1 or more, another meta-GGA found no magnetic order in half, and typically differed by a factor of two in the rest."}, "notes": ["The values leave out spin–orbit coupling.", "The remaining notes are on the crystal's structure and ground state.", "r²SCAN can give a metal moments that are too large, or that the real one lacks, and can choose the wrong order."], "caution": "Some of these results are doubtful; see the notes after them.", "structure": {"cell": {"a": 2.937, "b": 5.915, "c": 17.481}, "sites": [["Ti", "2m", 0, 0.2336, 0], ["Ti", "4u", 0, 0.2374, 0.3871], ["Ti", "4u", 0, 0.2627, 0.1933], ["Rh", "2s", 0.5, 0, 0.1068], ["Rh", "2s", 0.5, 0, 0.2809], ["Rh", "2t", 0.5, 0.5, 0.0884], ["Rh", "2t", 0.5, 0.5, 0.2936], ["Au", "1d", 0.5, 0, 0.5], ["Au", "1h", 0.5, 0.5, 0.5]], "relaxed_in": "r²SCAN", "starting_structure": "a calculated one from the Alexandria database"}, "values": {"log_moment_slope_with_log_volume": 1.78, "hydrostatic_bulk_modulus_GPa": 186}, "ground_state": {"method": "r²SCAN", "program": "dft", "energy_above_hull_meV_per_atom": 25, "magnetic_order": "antiferromagnetic"}, "notes_on_the_results": {"notes": ["With 2% less and more volume (steps of 0.02 in ln V), and the shape and atoms relaxed, in the same magnetic order, the pressure changes by +3.90 and −3.55 GPa, which is a bulk modulus of 186 GPa. Each 1% of volume changes a by 0.34%, b by 0.35% and c by 0.31%.", "The integral of the spin density's size, which is 0.18 μB per atom, changes by −3.50% when squeezed and by +3.62% when stretched, so d ln m/d ln V is 1.78.", "Its elastic constants didn't settle whether the structure is mechanically stable, and these results are for it with its symmetry kept.", "The remaining notes are on the crystal's structure and ground state.", "The crystal's relaxation began in space group P4/mmm with 10 atoms in the primitive cell, and didn't keep that symmetry.", "Against the structure on which the magnetic orders were first compared, the lowest one's relaxation shifts atoms by up to 0.25 Å."]}, "run_times": {"this_property": ["r²SCAN relaxation in a fixed cell, 8 runs (40 atoms, 144 k-points, spin-polarised): from 4.6 min (2 steps) to 10 min (4 steps) on 16 vCPUs (Intel Xeon), summing to 62 min."]}}